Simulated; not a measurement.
{"formula": "Y4Ir3Cu", "space_group": "P4/mmm", "property": "magnetic ground state among collinear orders", "method": {"name": "r²SCAN", "program": "dft", "known_error": "On metals with no moment on V to Ni or in an f shell in our tests, it told rightly whether a magnet has a net moment or is an antiferromagnet in 4 of 7, gave moments to 7 of 18 that have no magnetic order, and made weak magnets' moments several times too large. Its competing phases and elements may have used any of our builds. Put on one zero, their energies agreed within 0.13 meV per atom in nine of ten, but about one magnetic run in fifty ended in another state."}, "notes": ["The moments are spins alone, and a site's is that within a sphere whose radius is about 0.4 of its atom's shortest bond.", "A label such as Ir1 counts that element's sites, in the structure's order.", "The values with spin–orbit coupling rest on a further run, with no atom moved and the spins started along c. All the others leave it out."], "caution": "Some of these results are doubtful; see the notes after them.", "structure": {"cell": {"a": 4.84, "c": 6.877}, "sites": [["Y", "4i", 0, 0.5, 0.2474], ["Ir", "1a", 0, 0, 0], ["Ir", "1b", 0, 0, 0.5], ["Ir", "1c", 0.5, 0.5, 0], ["Cu", "1d", 0.5, 0.5, 0.5]], "relaxed_in": "r²SCAN", "starting_structure": "a calculated one from the Alexandria database"}, "values": {"magnetic_order": "ferromagnetic", "kind_of_order_is_decided_in_this_method": false, "net_moment_μB_per_formula_unit": 0.37, "magnetisation_T": 0.027, "site_moments_μB": {"Ir1": 0.26, "Ir2": 0.06, "Ir3": 0.22}, "spin_polarisation_at_fermi_level_percent": -6, "with_spin_orbit": {"sizes_of_spin_moments_μB": {"Ir": {"from": 0.1, "to": 0.36}}, "net_spin_moment_μB_per_formula_unit": 0.55}, "without_it_on_the_same_k_points": {"sizes_of_spin_moments_μB": {"Ir": {"from": 0.12, "to": 0.39}}, "net_spin_moment_μB_per_formula_unit": 0.59}, "list_of_orders": [{"order": "parallel spins", "energy_meV_per_magnetic_atom": 0}, {"order": "spins opposed in all of the Ir1–Ir1 pairs at 4.85 Å and none at 6.85 Å (0.4 μB on only half of the Ir)", "energy_meV_per_magnetic_atom": 0.9}, {"order": "spins opposed in none of the Ir1–Ir1 pairs at 4.85 Å, none of the Ir3–Ir3 pairs at 4.85 Å and 1/3 of the Ir1–Ir1 pairs at 6.85 Å", "energy_meV_per_magnetic_atom": 4.4}]}, "ground_state": {"method": "r²SCAN", "program": "dft", "energy_above_hull_meV_per_atom": 32}, "notes_on_the_results": {"notes": ["By their coarse meshes of k-points, the list's energies can be several meV off.", "The polarisation is averaged over about 0.1 eV, and is negative since it favours the minority spin.", "The magnetic order is undecided, since the lowest states are too close to rank with confidence. One of them has opposed spins and no net moment, and the values are for another. DFT often gives a metal weak moments that the real one lacks, so this one's may not be real.", "This is the lowest state found from nine collinear starts. The list's distances and energies, per magnetic atom, are from rougher runs with fewer k-points, on the structure relaxed from parallel spins. With the full k-points, and relaxed only where that promised a gain, the best other state lies 1.1 meV per magnetic atom higher. The list leaves out further states, from +7.8 up. The atoms that count as magnetic here are 2/3 of the Ir.", "Its states at the Fermi level have no value with spin–orbit coupling, since the ground state and the further runs with it and without it don't all have the same net moment, which may or may not be the coupling's doing."]}}